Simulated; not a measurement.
{"formula": "BaMg2O3", "space_group": "Immm", "property": "spin–orbit splittings at the band edges", "method": {"name": "r²SCAN with spin–orbit coupling", "program": "dft", "known_error": "In our tests on 11 semiconductors with no atom heavier than tellurium, r²SCAN's split-off energies were typically 5% under the measured ones (in Carrier and Wei, arXiv:cond-mat/0403409), while its gaps are usually too narrow, and its spin splittings have had only one test against measurement (Sakano et al., arXiv:1205.3005)."}, "notes": ["The bands, and so the gap, were made self-consistent with spin–orbit coupling, with no atom moved.", "The crystal has an inversion, which with time reversal keeps every level twofold, so no band's spins are split.", "Coordinates of k are in the reciprocal axes of the conventional cell.", "The remaining notes are on the crystal's structure and ground state.", "The gap in r²SCAN is typically 20 to 30% too narrow, by our tests."], "values": {"r²SCAN_gap_without_the_coupling_eV": 3.75, "r²SCAN_gap_with_the_coupling_eV": 3.75, "valence_top_at": "Γ", "conduction_bottom_at": "zone-boundary point k = (0, 0, 1)", "valence_spin_splitting_meV": 0, "valence_spin_splitting_coefficient_α_eV_Å": 0, "conduction_spin_splitting_meV": 0, "conduction_spin_splitting_coefficient_α_eV_Å": 0}, "structure": {"cell": {"a": 3.593, "b": 4.175, "c": 10.58}, "sites": [["Ba", "2a", 0, 0, 0], ["Mg", "4i", 0, 0, 0.3088], ["O", "2c", 0.5, 0.5, 0], ["O", "4j", 0.5, 0, 0.2163]], "relaxed_in": "r²SCAN", "starting_structure": "a calculated one from the Open Quantum Materials Database"}, "ground_state": {"method": "r²SCAN", "program": "dft", "energy_above_hull_meV_per_atom": 46, "magnetic_order": "none"}, "notes_on_the_results": {"notes": ["Without the coupling, neither edge is a threefold level that lies clear of the other bands, so no split-off energy is given."]}, "run_times": {"this_property": ["r²SCAN+SOC single point with band energies (6 atoms, 128 k-points, with a search for the band edges): 15 s on 16 vCPUs (Intel Xeon)."]}}